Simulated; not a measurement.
{"formula": "RbAg3Cd(CN)6", "space_group": "P312", "property": "refractive index and optical absorption", "method": {"name": "r²SCAN by independent particles, moved to HSE06's gap, without excitons, local fields, phonons or spin–orbit coupling", "program": "dft", "known_error": "In our tests on 54 crystals with direct gaps over 1.2 eV, it missed the refractive index measured below the gap by 3% on average, while Abbe numbers were about a quarter too high, and absorption near the edge was often only half the measured."}, "notes": ["Local fields, which are strong in a molecule or a molecular ion, would lower the index most along its bonds, and can halve the birefringence.", "The onsets share the error of HSE06's gap. In our tests on 80 compounds of Cu or Ag, HSE06 missed the measured gap by 0.35 eV on average, and was usually too narrow.", "The remaining notes are on the crystal's structure and ground state.", "The gap in r²SCAN is typically 20 to 30% too narrow, by our tests."], "structure": {"cell": {"a": 7.054, "c": 8.305}, "sites": [["Rb", "1a", 0, 0, 0], ["Ag", "3k", 0.8179, 0.1821, 0.5], ["Cd", "1c", "1/3", "2/3", 0], ["C", "6l", 0.3496, 0.0219, 0.7085], ["N", "6l", 0.0708, 0.4073, 0.8271]], "relaxed_in": "r²SCAN", "starting_structure": "a calculated one from the Materials Project"}, "values": {"refractive_index_at_long_wavelengths": 1.72, "electronic_permittivity": 2.94, "refractive_index_at_589_nm": 1.76, "refractive_index_at_589_nm_by_polarisation": {"across c": 1.73, "along c": 1.83}, "birefringence_at_long_wavelengths": 0.115, "birefringence_at_589_nm": 0.101, "abbe_number": 20, "onset_of_direct_absorption_at_1_per_μm_eV": 3.77, "onset_above_band_gap_eV": 0.0, "onset_of_direct_absorption_at_10_per_μm_eV": 3.99, "direct_absorption_at_589_nm_per_μm": 0, "efficiency_of_an_ideal_solar_cell_0.5_μm_thick_by_direct_absorption_percent": 0.3}, "ground_state": {"method": "r²SCAN", "program": "dft", "energy_above_hull_meV_per_atom": 313, "magnetic_order": "none"}, "notes_on_the_results": {"notes": ["Every transition is moved up by 0.87 eV, which makes the least direct gap 3.77 eV, as in HSE06. That is also its band gap.", "The transition across r²SCAN's least direct gap, at Γ, is allowed: its Kane energy 2|p|²/m is 3.01 eV, as a mean over polarisations (4.5 across c and 0.00 along c). That is summed over the 2 transitions within about 0.03 eV of the lowest.", "Some polarisation reaches 1 per μm at 3.77 eV, and at 4.57 eV all of them do, a spread of 0.80 eV. By axis, it is first reached at 3.77 eV across c and 4.57 eV along c.", "Up to 11 eV, the mean ε₂, smoothed by 0.1 eV, has 5 peaks, of which the lowest in energy and the most prominent are 2.1 at 4.7 eV, 3.0 at 7.2 eV, 2.7 at 8.7 eV and 3.3 at 9.9 eV."]}, "run_times": {"this_property": ["HSE06 single point with band energies (17 atoms, 48 k-points, bands at 2 k-points): 42 s on 16 vCPUs (AMD EPYC).", "r²SCAN single point with independent-particle optics (17 atoms, 4×4×4 k-mesh, 138 bands, k·p interpolation between the k-points): 65 s on 4 vCPUs (AMD EPYC).", "r²SCAN single point with independent-particle optics (17 atoms, 4×4×4 k-mesh, 1 k-point for the optics, 32 empty bands): 27 s on 4 vCPUs (AMD EPYC).", "Together these used 17 vCPU-minutes."]}}